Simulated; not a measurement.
{"formula": "CdZnSe2", "space_group": "I-42d", "property": "piezoelectric response", "method": {"name": "r²SCAN+rVV10, from the Berry phases and stresses of strained cells, the Born charges and the vibrations at Γ, at 0 K, with the response to a field in r²SCAN", "program": "dft", "known_error": "In our tests of r²SCAN on three crystals like wurtzite, d₃₃ was 2 to 20% from the measured one, and a soft crystal's coefficients, or those whose electrons' and atoms' parts largely cancel, can be much further off."}, "notes": ["The coefficients are the independent ones of one domain, in Voigt's notation, with x along a and y in the plane of a and b. e is for a held strain, and d for a free crystal.", "The remaining notes are on the crystal's structure and ground state.", "The gap in r²SCAN+rVV10 is typically 20 to 30% too narrow, by our tests."], "caution": "Some of these results are doubtful; see the notes after them.", "structure": {"cell": {"a": 5.895, "c": 11.604}, "sites": [["Cd", "4a", 0, 0, 0], ["Zn", "4b", 0, 0, 0.5], ["Se", "8d", 0.278, 0.25, 0.125]], "relaxed_in": "r²SCAN+rVV10", "starting_structure": "a calculated one from the Alexandria database"}, "values": {"largest_longitudinal_e_C_per_m2": 0.18, "largest_longitudinal_d_pC_per_N": 3.1, "largest_shear_d_pC_per_N": 5.4, "size_of_hydrostatic_d_pC_per_N": 0.0, "largest_longitudinal_g_mV_m_per_N": 35.3, "largest_thickness_coupling_k2_percent": 0.4, "largest_shear_thickness_coupling_k2_percent": 1.0, "largest_clamped_film_e31f_C_per_m2": 0.17, "largest_harvesting_figure_GPa": 0.3, "e_C_per_m2": {"e14": 0.16, "e36": 0.16}, "d_pC_per_N": {"d14": 5.3, "d36": 5.4}, "elastic_constants_GPa": {"C11": 78.6, "C12": 53.0, "C13": 52.6, "C33": 74.3, "C44": 30.0, "C66": 29.6}}, "ground_state": {"method": "r²SCAN+rVV10", "program": "dft", "energy_above_hull_meV_per_atom": 4, "magnetic_order": "none"}, "notes_on_the_results": {"notes": ["The longitudinal e is largest in size along (x, y, z) = (0.58, 0.58, 0.58), at +0.18 C/m². Of that, −0.76 comes from the electrons with the atoms held, and +0.94 from the atoms' shifts.", "A plate's most nearly longitudinal thickness vibration has a coupling k² of up to 0.4%, with the plate's normal along (x, y, z) = (0.58, 0.58, 0.58). Along it, the static permittivity with the cell held is 9.7, and the stiffness against stretching is 101 GPa. A shear thickness vibration's k² is up to 1.0%, with the normal along (x, y, z) = (0.71, 0.00, 0.71). Its motion is along (x, y, z) = (0.00, 1.00, 0.00), with an e of 0.16 C/m² in size and a stiffness at zero field of 29.8 GPa. The static permittivity along that normal is 9.7.", "In a film that its substrate holds in the plane, the transverse coefficient e₃₁,f, which is the charge on its faces for a stretch in the plane, is up to 0.17 C/m² in size, with the film's normal along (x, y, z) = (0.57, 0.57, 0.59). With that normal, e₃₁,f is −0.17 C/m² for a stretch along (x, y, z) = (0.71, −0.71, 0.00), against −0.16 for one across that. Of the −0.17, +0.70 comes from the electrons with the atoms held, and −0.87 from the atoms' shifts. The harvesting figure e₃₁,f²/ε is up to 0.3 GPa, with the normal along (x, y, z) = (0.57, 0.57, 0.59), where the film's relative permittivity is 9.8.", "In size, the largest longitudinal d is 3.1 pC/N, along (x, y, z) = (0.58, 0.58, 0.58). The largest voltage coefficient g of a plate with electrodes on its faces, which is d over the free crystal's permittivity, both along its normal, is 35.3 mV m/N, along (x, y, z) = (0.58, 0.58, 0.58). The largest shear coefficient of any cut is 5.4 pC/N in size, with the field along c, and the shear in the plane normal to the field. The crystal isn't polar, so an equal pressure on all sides gives no polarisation.", "The electrons' and the atoms' parts largely cancel, so e and the figures that follow from it are rough."]}, "run_times": {"this_property": ["r²SCAN+rVV10 finite-difference Γ-point phonons with their ground state (8 atoms, 147 k-points): 49 s on 16 vCPUs (AMD EPYC).", "r²SCAN DFPT permittivity and Born charges with their ground state (8 atoms, 147 k-points, 147-point k-mesh for the density and further k-points of its own for the field's response): 32 s on 16 vCPUs (AMD EPYC).", "r²SCAN+rVV10 single point with Berry-phase polarisation, 5 runs (8 atoms, 6×6×6 k-mesh): 49 to 84 s each on 4 vCPUs (AMD EPYC), summing to 6.1 min.", "Together these used 46 vCPU-minutes."]}}